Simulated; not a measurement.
{"formula": "Cu3Si", "space_group": "Pmmn", "property": "optical response and colour of a metal", "method": {"name": "r²SCAN", "program": "dft", "known_error": "In our tests on 21 metals, its reflectance near 633 nm missed the measured one by 4 percentage points in the median, but by 19 to 28 in copper, TiN and AuAl₂, and in an earlier test by 38 in VN."}, "notes": ["The spectrum is that of independent particles, without local fields or spin–orbit coupling. The free electrons' damping isn't calculated, but taken as 0.1 eV. The transitions between bands are smeared by 0.1 eV, and their lifetimes, which would smooth peaks and dips, are left out.", "A reflectance is a flat surface's at normal incidence, and the colour is that of its mirror reflection in daylight. They and ε are means over polarisations. The film is free-standing and has that mean ε, and the sunlight is AM1.5G. The sphere is far smaller than the wavelength, and a value for a range is a mean over photon energy. The dip is the lowest clear local minimum from 390 to 750 nm, and its place is only rough.", "r²SCAN puts the filled d bands of Cu too high, so any transitions from them begin too low, in a true metal by some tenths of an eV.", "The lowest plasmon is taken as the first energy at which ε₁ rises through zero with an ε₂ under 2, or under 5 if that zero is sharp. The strongest peak of energy loss can lie far higher. Over 8 eV ε₁ often grazes zero, so the plasmon can be many eV wide, and another zero could have counted. Its energy hasn't been tested against measurement."], "structure": {"origin_choice": 2, "cell": {"a": 4.083, "b": 5.134, "c": 4.44}, "sites": [["Cu", "2a", 0.25, 0.25, 0.1528], ["Cu", "4e", 0.25, 0.0008, 0.666], ["Si", "2b", 0.25, 0.75, 0.1816]], "relaxed_in": "r²SCAN", "starting_structure": "a calculated one from the Alexandria database"}, "values": {"unscreened_plasma_energy_of_free_electrons_eV": 7.22, "least_unscreened_plasma_energy_over_polarisations_eV": 6.52, "polarisation_of_plasmon_and_onset": "along a", "lowest_plasmon_eV": 17.4, "interband_onset_eV": null, "reflectance_percent": {"450 nm": 52, "550 nm": 41, "633 nm": 41, "650 nm": 46}, "permittivity_at_633_nm": {"ε1": -1.3, "ε2": 7.7}, "dip_in_reflectance": {"wavelength_nm": 600, "reflectance_percent": 36}, "interband_ε2": {"0.5 eV": 67, "0.75 eV": 26, "1 eV": 15, "1.25 eV": 8.7, "1.5 eV": 5.7, "2 eV": 7.3, "3 eV": 18, "5 eV": 7.3}, "plasmonic_quality_−ε1/ε2_at_633_nm": 0.16, "colour_CIELAB": {"L*": 70, "a*": 1, "b*": -12, "C*": 12}, "sunlight_absorbed_by_an_opaque_piece_percent": 32, "daylight_through_a_10_nm_film_percent": 37, "width_of_hyperbolic_range_eV": 0.0, "absorption_of_a_small_sphere_in_water_um2_per_um3": {"400 to 700 nm": 17, "700 to 1350 nm": 5.4}, "mean_interband_ε2_from_800_to_2500_nm": 20}, "ground_state": {"method": "r²SCAN", "program": "dft", "energy_above_hull_meV_per_atom": 12, "magnetic_order": "none"}, "notes_on_the_results": {"notes": ["The DFT code found the electrons' ground state again for the spectrum, with its own PAW datasets, at the structure that an earlier build had relaxed. The spectrum's ε₁ includes, at each photon energy, the part from the empty bands above those that are summed, and from the atoms' cores where their datasets allow that.", "The free electrons' plasma energy is 7.22 eV (8.0 along a, 7.1 along b and 6.5 along c). The plasmon is given for light polarised along a, where the crystal conducts best. That polarisation's ε₁ first rises through zero at 2.04 eV, but with an ε₂ of 10 that is too damped to count as a plasmon. The lowest zero that is sharp, or has little loss, is the plasmon at 17.40 eV.", "Up to 8 eV, the mean ε₂ of the transitions between bands has a local peak of 19 at 2.8 eV. For light polarised along a, the ε₂ of the transitions between bands is already over 1 at 0.3 eV, the lowest energy that is looked at, so no onset is given. A clear window, in which it stays under 1 just above the plasmon, is looked for only where the plasmon lies under 5 eV.", "At 633 nm, depending on the polarisation, it reflects 45% along a, 35% along b and 44% along c, a contrast of 10 points.", "Between 0.5 and 5 eV, a small sphere of it in water absorbs with its most prominent peak at 1.86 eV, where its cross-section for each volume is 28 μm² per μm³ and ε is −3.1 + 5.5i for the polarisation that absorbs most. By 5 eV that cross-section has risen further, to 67. The sphere's plasmon needs ε₁ near −3.5 and a small ε₂.", "From 5.53 eV to 5.79 eV, ε₁ is negative for one polarisation and positive for another, and that is the widest of several such stretches. But to count as hyperbolic it has to be larger in size than ε₂ in both, and no such range is 0.05 eV wide. Within that stretch it comes nearest at 5.68 eV, where ε is 0.19 + 6.8i along a, −2.1 + 6.3i along b and −1.5 + 6.5i along c."]}, "run_times": {"this_property": ["r²SCAN single point with independent-particle optics (8 atoms, 588 k-points, 32 empty bands, k·p interpolation between 294 of the k-points): 90 s on 16 vCPUs (Intel Xeon)."]}}